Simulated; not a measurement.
{"formula": "ScPdIn", "space_group": "P-62m", "property": "orbital make-up of the electronic states", "method": {"name": "r²SCAN, with Löwdin's projections of the states", "program": "our DFT code", "known_error": "In our tests on 61 crystals, our DFT code and VASP agreed within 0.05 eV on a centre and 1 point on a share nine times in ten, but another choice of orbitals often changes a share by 10 to 60% of itself, and typically moves a centre by 0.1 eV, or by 0.3 for an early metal's d and 0.7 for a metal's p."}, "notes": ["Our DFT code projects the states on free atoms' orbitals, made orthogonal by Löwdin's method, and our own script averages over energy, so counts and shares are approximate.", "A shell's centre is the mean energy of the middle 80% of its filled states, over all its element's atoms, and its marks are the means around their 10% and 90% points. Its count includes its share of the bonds, so a formally empty shell has one too.", "Energies are from the Fermi level, and states are counted down to −12 eV, or −17 for Sc 3d, In 5s and In 5p. A shell may have gaps between its marks, so its centre is a mean and needn't be a level. Weight in a distant band can pull a mark far out, and the centre too.", "Densities of states are of both spins, and are converged to about 5%, except beside narrow peaks and in dips. Those at the Fermi level are averaged over about 0.1 eV, so beside a steep edge they take in its tail.", "The rest of the states lies in shells that aren't named, such as most elements' outer s, or in no orbital, as between the atoms. Most metals' empty p shells aren't projected on, so their neighbours' counts and shares take in part of that weight.", "The d shell of Sc is wide enough to take in part of the neighbours' states, so its weight in the filled states and at the Fermi level can be too high.", "These states are calculated without spin–orbit coupling, which would split In 5p."], "caution": "The crystal's structure or ground state is in some doubt; see the notes after the results.", "structure": {"cell": {"a": 7.644, "c": 3.443}, "sites": [["Sc", "3f", 0.3978, 0, 0], ["Pd", "1a", 0, 0, 0], ["Pd", "2d", "1/3", "2/3", 0.5], ["In", "3g", 0.7254, 0, 0.5]], "relaxed_in": "r²SCAN", "starting_structure": "a calculated one from the Alexandria database"}, "values": {"filled_shells": {"Sc 3d": {"electrons_per_atom": 1.7, "centre_eV": -1.9, "lower_mark_eV": -4.9, "upper_mark_eV": -0.2}, "Pd 4d": {"electrons_per_atom": 9.3, "centre_eV": -3.38, "lower_mark_eV": -4.3, "upper_mark_eV": -2.3}, "In 5s": {"electrons_per_atom": 1.2, "centre_eV": -5.9, "lower_mark_eV": -7.8, "upper_mark_eV": -1.8}, "In 5p": {"electrons_per_atom": 2.5, "centre_eV": -2.49, "lower_mark_eV": -5.6, "upper_mark_eV": -0.3}}, "states_at_the_fermi_level_per_eV_per_atom": 0.71, "mean_states_per_eV_per_atom_in_ranges_from_the_fermi_level": {"−1.5 to 0 eV": 0.58, "−0.3 to 0 eV": 0.64, "0 to 0.3 eV": 0.53, "0 to 1.5 eV": 0.55}, "shares_at_the_fermi_level_percent": {"Sc 3d": 50, "In 5p": 31, "Pd 4d": 7, "In 5s": 1, "the rest": 11}, "states_at_the_fermi_level_per_eV_per_atom_of_its_element": {"Sc 3d": 1.06, "Pd 4d": 0.16, "In 5s": 0.028, "In 5p": 0.66}}, "ground_state": {"method": "r²SCAN", "program": "our DFT code", "energy_above_hull_meV_per_atom": 0, "magnetic_order": "none"}, "notes_on_the_results": {"notes": ["Within 1.5 eV of the Fermi level the density of states, per eV and atom and averaged over about 0.1 eV, is highest (0.86) at the upper end of that range. Within 1.5 eV of the Fermi level it is lowest (0.27) at +0.60 eV.", "The remaining notes are on the crystal's structure and ground state.", "Learned potentials relaxed some other structures of this formula and put them higher, and DFT didn't calculate them, so one may still be lower."]}, "run_times": {"this_property": ["Our DFT code, r²SCAN single point with density of states (9 atoms, 360 k-points, 1,900-point k-mesh for the density of states): 28 s on 16 vCPUs (AMD EPYC)."]}}